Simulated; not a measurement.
{"material": "K₀.₅Ag₀.₅Ta₀.₇₅Nb₀.₂₅O₃/LaSc₀.₇₅In₀.₂₅O₃ on LaSc₀.₇₅In₀.₂₅O₃(001)", "family": "junctions of perovskite oxides", "design": {"substrate": "LaSc0.75In0.25O3", "face": "001", "first": "K0.5Ag0.5Ta0.75Nb0.25O3", "second": "LaSc0.75In0.25O3"}, "junction": "K₀.₅Ag₀.₅Ta₀.₇₅Nb₀.₂₅O₃/LaSc₀.₇₅In₀.₂₅O₃ on LaSc₀.₇₅In₀.₂₅O₃(001)", "structure": "perovskite", "substrate": "LaSc₀.₇₅In₀.₂₅O₃", "face": "(001)", "method": {"program": "dft", "version": "0.2.0 for most permittivities and relaxations of superlattices", "settings": "PAW at 520 eV. Each layer is relaxed in r²SCAN as a strained bulk crystal. Its band edges are those of a dielectric-dependent hybrid, which is PBE0 with its share of exact exchange set once to the inverse of the layer's electronic permittivity in r²SCAN. r²SCAN adds the shifts from a finer k-mesh and from spin–orbit coupling. The potentials at the atoms of an r²SCAN superlattice line up the two layers, whose middles are held while the interfaces relax, and the barriers are the mean of its two interfaces'."}, "check_against_measurements": {"summary": "The barrier for holes was compared with five measured junctions (Schafranek et al., 2011; Treske et al., 2015; Baniecki et al., 2017; Kim et al., 2019; Hoffmann et al., 2026), which are too few for a verdict. Two of the five are photoemission values that their authors think 0.3 and 0.4 eV too small, and two more junctions were left out since laboratories disagree. Its mean error was 0.58 eV in a value, more than the measured values' mean size of 0.34 eV, and 0.43 eV in a change between two junctions, which beats predicting no change (0.73 eV) only through one of the five. Two barriers calculated as 1.1 eV were measured as 0.16 and 0.30 eV, and one calculated as −0.54 eV as 0.15 eV. HSE06, which hadn't been chosen beforehand, did better on the same five, with 0.37 eV in a value and 0.16 eV in a change. The barrier for electrons did worse than predicting no change, with a mean error of 1.2 eV on six junctions, whose values were derived from valence offsets and gaps, or from tunnelling fits that their authors call underestimates (Kim et al., 2017 and 2019; Cho et al., 2021). Alloys and the gaps are unchecked.", "properties": {"barrier for holes": {"bar": "missed, with too few cases, an error in a change of 0.43 eV, against a bar of 0.35 and 0.73 for predicting no change, and an error in a value of 0.58 eV, against a bar of 0.17", "least_change_taken_as_resolved": "0.75 eV"}}, "failed": {"barrier for electrons": "an error in a change of 0.83 eV, against a bar of 0.13 and 0.27 for predicting no change"}}, "warnings": "An alloy is one small ordered cell, the interfaces are undoped, and the atoms don't vibrate. Whether a layer could be grown, or would relax its strain, separate or take another structure, is untested. Each bulk layer keeps a centre of inversion, so a ferroelectric is calculated unpolarised. The superlattice's free planes can polarise. In five junctions with a titanate, barring their moves in the plane changed the r²SCAN line-up by up to 0.05 eV. Relaxed in the DFT code's r²SCAN, eleven alloys' lattice constants lay from 0.1% below to 0.8% above the interpolated ones, so an alloy's strains can be out by that much. Two B cations in equal amounts are in rock-salt order, whose gap may be far from a random alloy's. The layers share an AO plane at one interface and a BO₂ plane at the other, and the barriers are the mean of the two. Those planes leave no charge even where the cations' valences differ, so any electron gas is left out.", "definitions": "The barrier for electrons is the second layer's conduction edge less the first's, and that for holes is the first's valence edge less the second's. Of the four methods, the last is the result, and the only one that the check against measurements speaks of. The substrate only sets the lattice in the plane. Strain is positive under tension, against a lattice that in an alloy is interpolated linearly between calculated ones.", "barriers_from_the_first_layer_into_the_second_eV": {"r²SCAN": {"electrons": 2.36, "holes": 0.074}, "HSE06": {"electrons": 2.808, "holes": 0.081}, "dielectric-dependent hybrid": {"electrons": 2.863, "holes": 0.318}, "that hybrid with spin–orbit coupling": {"electrons": 2.902, "holes": 0.316}}, "calculated_alignment": "straddling (type I)", "layers": [{"material": "K₀.₅Ag₀.₅Ta₀.₇₅Nb₀.₂₅O₃", "is_an_ordered_model_of_an_alloy": true, "strains_along_the_cell_vectors_in_the_plane_percent": [2.84, 2.84], "principal_strains_in_the_plane_percent": [2.84, 2.84], "strain_along_the_growth_percent": -0.56, "mean_bonds_A": {"Ta–O": 2.013, "Nb–O": 2.016}, "mean_B_O_B_angles_degrees": {"in the plane": 179.9, "across the plane": 180.0}, "electronic_permittivity_r2scan": 5.61, "share_of_exact_exchange": 0.178, "orbitals_of_the_edges_r2scan": {"valence": {"O 2p": 0.889, "Ag 4d": 0.111}, "conduction": {"O 2p": 0.005, "Ta 5d": 0.402, "Nb 4d": 0.58, "Ag 4d": 0.011}}, "gap_eV": {"r²SCAN": 2.129, "HSE06": 3.048, "dielectric-dependent hybrid": 3.186, "that hybrid with spin–orbit coupling": 3.153}, "structure_before_relaxing_A": {"symbols": ["O", "O", "O", "O", "O", "O", "O", "O", "O", "O", "O", "O", "Ta", "Ta", "Ta", "Nb", "K", "Ag", "K", "Ag"], "cell": [[5.759, 0.0, 0.0], [0.0, 5.759, 0.0], [0.0, 0.0, 7.787085]], "positions": [[1.295775, 1.583725, -0.194692], [4.175275, 1.295775, 0.194692], [1.583725, 4.463225, -0.194692], [4.463225, 4.175275, 0.194692], [0.287928, 0.0, 1.946771], [2.591572, 2.8795, 1.946771], [1.295775, 1.583725, 4.088234], [4.175275, 1.295775, 3.698851], [1.583725, 4.463225, 4.088234], [4.463225, 4.175275, 3.698851], [-0.287928, 0.0, 5.840314], [3.167428, 2.8795, 5.840314], [0.0, 0.0, 0.0], [2.8795, 2.8795, 0.0], [0.0, 0.0, 3.893542], [2.8795, 2.8795, 3.893542], [2.8795, 0.0, 1.946771], [0.0, 2.8795, 1.946771], [2.8795, 0.0, 5.840314], [0.0, 2.8795, 5.840314]]}, "structure_after_relaxing_A": {"symbols": ["O", "O", "O", "O", "O", "O", "O", "O", "O", "O", "O", "O", "Ta", "Ta", "Ta", "Nb", "K", "Ag", "K", "Ag"], "cell": [[5.759, 0.0, 0.0], [0.0, 5.759, 0.0], [0.000875, 5.4e-05, 7.874646]], "positions": [[1.440369, 1.441657, 7.873863], [4.319821, 1.441899, -0.000274], [1.440054, 4.317155, 7.87492], [4.319505, 4.317397, 0.000783], [0.00063, 0.00061, 1.966842], [2.879298, 2.879105, 1.970339], [1.435528, 1.43829, 3.938207], [4.325198, 1.4391, 3.937503], [1.434677, 4.319954, 3.937143], [4.324346, 4.320764, 3.936439], [5.759244, -0.000556, 5.907805], [2.880577, 2.879949, 5.904307], [0.0, 0.0, -0.0], [2.8795, 2.8795, -0.0], [0.000437, 2.7e-05, 3.937323], [2.879937, 2.879527, 3.937323], [2.879724, 0.000303, 1.972804], [-9.6e-05, 2.879538, 1.977334], [2.88015, -0.000249, 5.901842], [0.000971, 2.879516, 5.897312]]}}, {"material": "LaSc₀.₇₅In₀.₂₅O₃", "is_an_ordered_model_of_an_alloy": true, "strains_along_the_cell_vectors_in_the_plane_percent": [0.0, 0.0], "principal_strains_in_the_plane_percent": [0.0, 0.0], "strain_along_the_growth_percent": -0.08, "mean_bonds_A": {"In–O": 2.158, "Sc–O": 2.107}, "mean_B_O_B_angles_degrees": {"in the plane": 148.2, "across the plane": 146.2}, "electronic_permittivity_r2scan": 4.57, "share_of_exact_exchange": 0.219, "orbitals_of_the_edges_r2scan": {"valence": {"O 2p": 0.938, "In 4d": 0.015, "Sc 3d": 0.006, "La 5p": 0.021, "La 5d": 0.012}, "conduction": {"O 2p": 0.028, "Sc 3d": 0.597, "La 5d": 0.078, "La 4f": 0.295}}, "gap_eV": {"r²SCAN": 4.562, "HSE06": 5.937, "dielectric-dependent hybrid": 6.367, "that hybrid with spin–orbit coupling": 6.37}, "structure_before_relaxing_A": {"symbols": ["O", "O", "O", "O", "O", "O", "O", "O", "O", "O", "O", "O", "In", "Sc", "Sc", "Sc", "La", "La", "La", "La"], "cell": [[5.759, 0.0, 0.0], [0.0, 5.759, 0.0], [0.0, 0.0, 8.145]], "positions": [[1.295775, 1.583725, -0.203611], [4.175275, 1.295775, 0.203611], [1.583725, 4.463225, -0.203611], [4.463225, 4.175275, 0.203611], [0.287969, 0.0, 2.03625], [2.591531, 2.8795, 2.03625], [1.295775, 1.583725, 4.276111], [4.175275, 1.295775, 3.868889], [1.583725, 4.463225, 4.276111], [4.463225, 4.175275, 3.868889], [-0.287969, 0.0, 6.10875], [3.167469, 2.8795, 6.10875], [0.0, 0.0, 0.0], [2.8795, 2.8795, 0.0], [0.0, 0.0, 4.0725], [2.8795, 2.8795, 4.0725], [2.8795, 0.0, 2.03625], [0.0, 2.8795, 2.03625], [2.8795, 0.0, 6.10875], [0.0, 2.8795, 6.10875]]}, "structure_after_relaxing_A": {"symbols": ["O", "O", "O", "O", "O", "O", "O", "O", "O", "O", "O", "O", "In", "Sc", "Sc", "Sc", "La", "La", "La", "La"], "cell": [[5.759, 0.0, 0.0], [-0.0, 5.759, 0.0], [-0.003868, -0.005458, 8.13837]], "positions": [[1.183511, 1.737525, 7.692084], [4.015991, 1.181453, 0.455403], [1.739142, 4.572089, 7.682967], [4.571622, 4.016017, 0.446286], [0.591796, 0.193864, 2.073004], [2.298859, 3.069433, 2.038697], [1.189447, 1.693739, 4.503311], [4.068217, 1.182458, 3.642292], [1.686915, 4.571083, 4.496078], [4.565685, 4.059802, 3.635059], [5.163336, -0.199322, 6.065366], [3.456273, 2.684109, 6.099673], [0.0, 0.0, 0.0], [2.8795, 2.8795, 0.0], [-0.001934, -0.002729, 4.069185], [2.877566, 2.876771, 4.069185], [2.941486, -0.244547, 2.051728], [-0.056803, 2.638527, 2.04786], [2.813646, 0.239089, 6.086642], [0.052935, 3.115015, 6.09051]]}}], "superlattice": {"thicknesses_A": {"K₀.₅Ag₀.₅Ta₀.₇₅Nb₀.₂₅O₃": 21.7, "LaSc₀.₇₅In₀.₂₅O₃": 26.4}, "atoms_held": [1, 3, 6, 8, 11, 14, 17, 20, 23, 26, 29, 31, 34, 36, 39, 42, 45, 48, 51, 53, 56, 59, 63, 66, 70, 73, 76, 79, 82, 85, 89, 92, 95, 98, 102, 105, 108, 111, 115, 118], "structure_before_relaxing_A": {"symbols": ["O", "O", "O", "O", "O", "O", "O", "O", "O", "O", "O", "O", "O", "O", "O", "O", "O", "O", "O", "O", "O", "O", "O", "O", "O", "O", "O", "O", "O", "O", "O", "O", "O", "Ta", "Ta", "Ta", "Ta", "Ta", "Ta", "Ta", "Ta", "Nb", "Nb", "Nb", "K", "K", "K", "Ag", "Ag", "Ag", "K", "K", "Ag", "Ag", "Ag", "O", "O", "O", "O", "O", "O", "O", "O", "O", "O", "O", "O", "O", "O", "O", "O", "O", "O", "O", "O", "O", "O", "O", "O", "O", "O", "O", "O", "O", "O", "O", "O", "O", "O", "O", "O", "O", "O", "O", "In", "In", "In", "Sc", "Sc", "Sc", "Sc", "Sc", "Sc", "Sc", "Sc", "Sc", "Sc", "La", "La", "La", "La", "La", "La", "La", "La", "La", "La", "La", "La", "La"], "cell": [[5.759, 0.0, 0.0], [0.0, 5.759, 0.0], [-0.010165, -0.01759, 48.104979]], "positions": [[1.42933, 1.424013, 48.104196], [1.440369, 1.441657, 7.873863], [1.441244, 1.441711, 15.748509], [4.320696, 1.441953, 7.874372], [4.321571, 1.442007, 15.749018], [1.439179, 4.317101, 0.000274], [1.440054, 4.317155, 7.87492], [1.440929, 4.317209, 15.749566], [4.32038, 4.317451, 7.875429], [4.321255, 4.317505, 15.750075], [0.00063, 0.00061, 1.966842], [0.001505, 0.000664, 9.841488], [0.00238, 0.000718, 17.716134], [2.879298, 2.879105, 1.970339], [2.880173, 2.879159, 9.844985], [2.881048, 2.879213, 17.719631], [1.435528, 1.43829, 3.938207], [1.436403, 1.438344, 11.812853], [1.437278, 1.438398, 19.687499], [4.325198, 1.4391, 3.937503], [4.326073, 1.439154, 11.812149], [4.326948, 1.439208, 19.686795], [1.434677, 4.319954, 3.937143], [1.435552, 4.320008, 11.811789], [1.436427, 4.320062, 19.686435], [4.324346, 4.320764, 3.936439], [4.325221, 4.320818, 11.811085], [4.326096, 4.320872, 19.685731], [0.000244, -0.000556, 5.907805], [0.001119, -0.000502, 13.782451], [2.880577, 2.879949, 5.904307], [2.881452, 2.880003, 13.778953], [2.882327, 2.880057, 21.653599], [0.0, 0.0, -0.0], [0.000875, 5.4e-05, 7.874646], [0.00175, 0.000108, 15.749292], [2.880375, 2.879554, 7.874646], [2.88125, 2.879608, 15.749292], [0.000437, 2.7e-05, 3.937323], [0.001312, 8.1e-05, 11.811969], [0.002187, 0.000135, 19.686615], [2.879937, 2.879527, 3.937323], [2.880812, 2.879581, 11.811969], [2.881687, 2.879635, 19.686615], [2.879724, 0.000303, 1.972804], [2.880599, 0.000357, 9.84745], [2.881474, 0.000411, 17.722096], [-9.6e-05, 2.879538, 1.977334], [0.000779, 2.879592, 9.85198], [0.001654, 2.879646, 17.726626], [2.88015, -0.000249, 5.901842], [2.881025, -0.000195, 13.776488], [0.000971, 2.879516, 5.897312], [0.001846, 2.87957, 13.771958], [0.002721, 2.879624, 21.646604], [1.188818, 1.741767, 23.243583], [1.18495, 1.736309, 31.381953], [1.181082, 1.730851, 39.520323], [4.01743, 1.180237, 24.145272], [4.013562, 1.174779, 32.283642], [4.009694, 1.169321, 40.422012], [4.015991, 1.181453, 0.455403], [1.744449, 4.576331, 23.234466], [1.740581, 4.570873, 31.372836], [1.736713, 4.565415, 39.511206], [4.573061, 4.014801, 24.136155], [4.569193, 4.009343, 32.274525], [4.565325, 4.003885, 40.412895], [4.571622, 4.016017, 0.446286], [0.593235, 0.192648, 25.762873], [0.589367, 0.18719, 33.901243], [0.585499, 0.181732, 42.039613], [2.300298, 3.068217, 25.728566], [2.29643, 3.062759, 33.866936], [2.292562, 3.057301, 42.005306], [1.190886, 1.692523, 28.19318], [1.187018, 1.687065, 36.33155], [1.18315, 1.681607, 44.46992], [4.069656, 1.181242, 27.332161], [4.065788, 1.175784, 35.470531], [4.06192, 1.170326, 43.608901], [1.688354, 4.569867, 28.185947], [1.684486, 4.564409, 36.324317], [1.680618, 4.558951, 44.462687], [4.567124, 4.058586, 27.324928], [4.563256, 4.053128, 35.463298], [4.559388, 4.04767, 43.601668], [5.168643, 5.56392, 21.616865], [5.164775, 5.558462, 29.755235], [5.160907, 5.553004, 37.893605], [5.157039, 5.547546, 46.031975], [3.457712, 2.682893, 29.789542], [3.453844, 2.677435, 37.927912], [3.449976, 2.671977, 46.066282], [0.001439, -0.001216, 23.689869], [-0.002429, -0.006674, 31.828239], [-0.006297, -0.012132, 39.966609], [2.880939, 2.878284, 23.689869], [2.877071, 2.872826, 31.828239], [2.873203, 2.867368, 39.966609], [2.8795, 2.8795, 0.0], [-0.000495, -0.003945, 27.759054], [-0.004363, -0.009403, 35.897424], [-0.008231, -0.014861, 44.035794], [2.879005, 2.875555, 27.759054], [2.875137, 2.870097, 35.897424], [2.871269, 2.864639, 44.035794], [2.942925, 5.513237, 25.741597], [2.939057, 5.507779, 33.879967], [2.935189, 5.502321, 42.018337], [5.703636, 2.637311, 25.737729], [5.699768, 2.631853, 33.876099], [5.6959, 2.626395, 42.014469], [2.818953, 0.243331, 21.638141], [2.815085, 0.237873, 29.776511], [2.811217, 0.232415, 37.914881], [2.807349, 0.226957, 46.053251], [0.054374, 3.113799, 29.780379], [0.050506, 3.108341, 37.918749], [0.046638, 3.102883, 46.057119]]}, "structure_after_relaxing_A": {"symbols": ["O", "O", "O", "O", "O", "O", "O", "O", "O", "O", "O", "O", "O", "O", "O", "O", "O", "O", "O", "O", "O", "O", "O", "O", "O", "O", "O", "O", "O", "O", "O", "O", "O", "Ta", "Ta", "Ta", "Ta", "Ta", "Ta", "Ta", "Ta", "Nb", "Nb", "Nb", "K", "K", "K", "Ag", "Ag", "Ag", "K", "K", "Ag", "Ag", "Ag", "O", "O", "O", "O", "O", "O", "O", "O", "O", "O", "O", "O", "O", "O", "O", "O", "O", "O", "O", "O", "O", "O", "O", "O", "O", "O", "O", "O", "O", "O", "O", "O", "O", "O", "O", "O", "O", "O", "O", "In", "In", "In", "Sc", "Sc", "Sc", "Sc", "Sc", "Sc", "Sc", "Sc", "Sc", "Sc", "La", "La", "La", "La", "La", "La", "La", "La", "La", "La", "La", "La", "La"], "cell": [[5.759, 0.0, 0.0], [0.0, 5.759, 0.0], [-0.010165, -0.01759, 48.104979]], "positions": [[1.285301, 1.448658, 47.642434], [1.440369, 1.441657, 7.873863], [1.423293, 1.4346, 15.684068], [4.320696, 1.441953, 7.874372], [4.332597, 1.435208, 15.791297], [1.54949, 4.492775, -0.45164], [1.440054, 4.317155, 7.87492], [1.451884, 4.316867, 15.700173], [4.32038, 4.317451, 7.875429], [4.295672, 4.299072, 15.806118], [0.174246, 0.0767, 1.936648], [0.001505, 0.000664, 9.841488], [0.14027, -0.030345, 17.70965], [2.743848, 2.863017, 2.022591], [2.880173, 2.879159, 9.844985], [2.673973, 2.815803, 17.712354], [1.418934, 1.45681, 4.031646], [1.436403, 1.438344, 11.812853], [1.407785, 1.411249, 19.924271], [4.335565, 1.423388, 3.883558], [4.326073, 1.439154, 11.812149], [4.259042, 1.296948, 19.581249], [1.428341, 4.339292, 3.994917], [1.435552, 4.320008, 11.811789], [1.656074, 4.446072, 19.876822], [4.344736, 4.362958, 3.856204], [4.325221, 4.320818, 11.811085], [4.436325, 4.198977, 19.387734], [-0.03277, -0.002682, 5.906718], [0.001119, -0.000502, 13.782451], [2.965092, 2.893759, 5.915846], [2.881452, 2.880003, 13.778953], [3.268338, 2.823982, 21.556801], [-0.033386, 0.009044, 0.020296], [0.000875, 5.4e-05, 7.874646], [0.011584, 0.166584, 15.743871], [2.880375, 2.879554, 7.874646], [2.865278, 3.023666, 15.750588], [-0.155956, 0.015378, 3.950611], [0.001312, 8.1e-05, 11.811969], [-0.009085, 0.147471, 19.680913], [2.636543, 2.889169, 3.917807], [2.880812, 2.879581, 11.811969], [2.962037, 3.078552, 19.673592], [2.842445, -0.004294, 1.987952], [2.880599, 0.000357, 9.84745], [2.866748, 0.086659, 17.672533], [-0.244072, 2.876602, 2.059588], [0.000779, 2.879592, 9.85198], [0.053592, 3.033895, 17.635815], [2.843394, 0.004179, 5.919254], [2.881025, -0.000195, 13.776488], [-0.149978, 2.885029, 5.945435], [0.001846, 2.87957, 13.771958], [-0.02785, 3.009601, 21.890227], [1.259084, 1.716364, 23.243478], [1.18495, 1.736309, 31.381953], [1.181478, 1.728447, 39.525043], [4.032267, 1.18932, 23.964275], [4.013562, 1.174779, 32.283642], [4.014207, 1.171768, 40.444954], [4.2317, 1.206558, -0.019532], [1.925376, 4.743573, 23.411553], [1.740581, 4.570873, 31.372836], [1.737752, 4.565168, 39.519603], [4.547026, 4.08997, 24.221863], [4.569193, 4.009343, 32.274525], [4.563178, 4.005058, 40.431953], [4.615651, 4.131004, 0.122788], [0.58616, 0.221584, 25.758938], [0.589367, 0.18719, 33.901243], [0.57692, 0.177682, 42.047619], [2.315333, 3.046666, 25.717018], [2.29643, 3.062759, 33.866936], [2.293941, 3.047156, 42.006522], [1.212869, 1.693955, 28.200518], [1.187018, 1.687065, 36.33155], [1.159569, 1.681506, 44.471092], [4.097013, 1.209552, 27.305132], [4.065788, 1.175784, 35.470531], [4.035882, 1.124404, 43.684834], [1.698969, 4.575415, 28.172651], [1.684486, 4.564409, 36.324317], [1.712075, 4.577562, 44.425776], [4.581857, 4.065685, 27.327269], [4.563256, 4.053128, 35.463298], [4.582437, 4.014056, 43.648661], [5.354154, 5.504418, 21.538002], [5.168277, 5.565971, 29.751808], [5.160907, 5.553004, 37.893605], [5.28727, 5.556119, 46.080819], [3.464426, 2.685344, 29.789032], [3.453844, 2.677435, 37.927912], [3.359554, 2.748288, 46.047104], [0.052515, -0.031137, 23.671051], [-0.002429, -0.006674, 31.828239], [-0.00845, -0.013849, 39.967982], [2.859563, 2.9318, 23.698467], [2.877071, 2.872826, 31.828239], [2.874028, 2.864888, 39.967566], [2.906198, 2.912496, -0.006628], [0.009658, 0.006532, 27.747616], [-0.004363, -0.009403, 35.897424], [0.013804, -0.04143, 44.040376], [2.895044, 2.886281, 27.754164], [2.875137, 2.870097, 35.897424], [2.847121, 2.853418, 44.039814], [2.959926, 5.536775, 25.708597], [2.939057, 5.507779, 33.879967], [2.933362, 5.491251, 42.033718], [5.712636, 2.647735, 25.715311], [5.699768, 2.631853, 33.876099], [5.696226, 2.617547, 42.027714], [2.881049, 0.3082, 21.785586], [2.816165, 0.241368, 29.769146], [2.811217, 0.232415, 37.914881], [2.8399, 0.18466, 46.045427], [0.059962, 3.117712, 29.766884], [0.050506, 3.108341, 37.918749], [-0.009665, 3.02474, 46.106743]]}}, "run_times": ["r²SCAN relaxation of a strained layer in the DFT code, 4 runs (20 atoms): 63 to 150 s each on 16 vCPUs (Intel Xeon).", "r²SCAN bands and permittivity of a strained layer in the DFT code, 2 runs (20 atoms): 101 to 223 s each on 16 vCPUs (AMD EPYC, Intel Xeon).", "r²SCAN, HSE06, dielectric-dependent hybrid and spin–orbit levels of a strained layer in the DFT code, 2 runs (20 atoms): 133 to 395 s each on 16 vCPUs (AMD EPYC, Intel Xeon).", "r²SCAN relaxation of the superlattice (120 atoms): 381 s on 16 vCPUs (Intel Xeon)."]}